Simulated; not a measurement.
{"material": "Hf0.5Zr0.5O2 with Ca on 3.12% of the cation sites and compensating vacancies on 1.56% of the O sites, as a (111) film at -2% biaxial strain", "series": ["Hf0.5Zr0.5O2 with 1 X on cation sites and 1 anion vacancy, in a cell of 32 formula units, as a (111) film at -2% strain: the element X changes", "Hf0.5Zr0.5O2 with 1 Ca on cation sites and 1 anion vacancy, in a cell of 32 formula units, as a (111) film: the strain changes", "Fluorite oxides with 1 Ca on cation sites and 1 anion vacancy, in a cell of 32 formula units, as a (111) film at -2% strain: the host changes", "Hf0.5Zr0.5O2 with n Ca on cation sites and n anion vacancies, in a cell of 32 formula units, as a (111) film at -2% strain: the number n changes"], "method": "Plane-wave PAW DFT in our DFT code, with static nuclei, in a neutral periodic cell of 32 formula units, Zr16Hf15CaO63. Structures were searched with the learned potential PET-MAD, which also proposed the steps, and relaxed on r²SCAN+rVV10's forces at the k-point (¼, ¼, ¼). Values in r²SCAN, PBEsol and LDA are each relaxed again in that functional, on its own lattice, and HSE06's are single points on the r²SCAN+rVV10 structures. Energies, gaps and charges are taken on four k-points that include Γ, after a search for lower electronic states, which also tries spin in the main method, and in the others if the gap is narrow. A gap is between the last filled and the first empty level there, a defect's included. The smooth cutoff is centred at 570 eV, or 510 eV in HSE06. The film is a bulk cell with no surfaces, whose plane is held at this strain from the same composition's stress-free polar phase (positive is tensile). It can stretch and shear out of that plane. The polar phase's long axis is a, its polar and spacer layers alternate along b, and its polar axis is c. Space groups are those of the pure oxides. Each phase was tested for a plateau by relaxing its atoms further, towards 0.001 eV/Å, and then its cell if they moved, and any fall of over 0.5 meV per formula unit was kept. The cations are in one fixed quasi-random arrangement. Coordinations are Hoppe's effective ones, with their weighted bond lengths. PET-MAD tried each compensating vacancy or guest anion on each site in turn, separately in each stress-free phase. The search for the tetragonal phase leans against forms in which Hf and Zr lose their eighth bond, and of two searches for a sevenfold phase, one that keeps it whole is preferred to one that half collapses. Each rival phase is clamped to the same plane, in the lowest of the orientations that fit it best. The polar phase has the film's named orientation, and is listed again in its own lowest one, which is the fair match for its rivals. Lattices are in the first one's axes. The orientations that are tried follow the pure phase's shape and symmetry, so with dopants or vacancies an untried one can lie lower. The other methods keep the main one's orientations, which needn't be their lowest, as the functionals differ in how far they favour a denser one. A phase that wasn't found may last in an orientation that fits less well. Two cells' levels are lined up by the mean electrostatic potential at their O atoms. There is no vibrational, surface or interface energy.", "known_errors": ["The checks against measurements give mean differences, for r²SCAN+rVV10 unless another method is named. Our marks were set beforehand. A value's is in brackets, and changes between compositions or stresses have to be within 50% of their size, with 80% going the right way.", "The polar phase's lattice constants, against measured ones of HfO2 with Ce, Y or Zr and of ZrO2: 0.6% off on 16 values (mark 1%). This met our marks.", "The HSE06 gap, against a film of Hf0.5Zr0.5O2: 6% too high on 1 value (mark 10%). This met our marks.", "The tetragonal phase's energy over the monoclinic's at 0 K, against the heats of that change in hot HfO2 and ZrO2: 28% too high on 2 values (mark 30%); the change is 98% off. This missed our marks.", "Whether the dopants with which one lab found a high remanent polarisation (Y, La, Sr, Ba, Nd, Sm and Er) favour polar over monoclinic HfO2, at 6.25%, more than those with a low one (Al, Ga, In, Mg, Co and Ni): 42 of 42 pairs go the right way. This met our marks. The order within either group wasn't tested.", "Which way HfO2's phases move with more Y, Sr, Ba, Mg or Ce, against experiment: 5 of 6 go the right way. This met our marks. The wrong one is Mg's.", "Other dopants weren't checked, nor the effects of vacancies or strain.", "VASP's r²SCAN+rVV10 differs by 6% on 23 energies (of 36 meV per formula unit on average).", "In undoped crystals, on 33 energies (of 47 meV per formula unit on average), the differences from the RPA are 6% for r²SCAN+rVV10, 33% for r²SCAN, 13% for PBEsol, 35% for LDA and 50% for HSE06.", "A doped cell's stress-free phases are searched twice, the second time harder. So a lower form may remain.", "Another quasi-random arrangement of the dopants changed 84 energies between phases by 24% on average, and 28 meV per formula unit at most."], "doubts": ["Some of these results are doubtful; see the notes after them."], "energy_over_the_polar_phase_meV_per_formula_unit": {"antipolar orthorhombic (Pbca)": {"r²SCAN+rVV10": -22.0, "r²SCAN": -18.6, "PBEsol": -18.4, "LDA": -20.0, "HSE06": -16.3, "methods_agree_on_the_sign": "yes"}, "tetragonal (P4₂/nmc)": {"methods_agree_on_the_sign": "too close to tell"}, "best-oriented polar": {"r²SCAN+rVV10": 0.0, "r²SCAN": 0.0, "PBEsol": 0.0, "LDA": 0.0, "HSE06": 0.0, "methods_agree_on_the_sign": "too close to tell"}}, "lowest_of_these": {"r²SCAN+rVV10": "antipolar", "r²SCAN": "antipolar", "PBEsol": "antipolar", "LDA": "antipolar", "HSE06": "antipolar"}, "changes": {"from": "Hf0.5Zr0.5O2 with Ca on 3.12% of the cation sites and compensating vacancies on 1.56% of the O sites, as a (111) film at 0% biaxial strain", "the antipolar orthorhombic (Pbca) phase's energy over that of the polar phase in the film's named orientation, in meV per formula unit": {"r²SCAN+rVV10": -8.3, "r²SCAN": -8.0, "PBEsol": -7.3, "LDA": -7.4, "HSE06": -7.6, "methods_agree_on_the_sign": "yes"}, "the tetragonal (P4₂/nmc) phase's energy over that of the polar phase in the film's named orientation, in meV per formula unit": {"methods_agree_on_the_sign": "yes"}, "the best-oriented polar phase's energy over that of the polar phase in the film's named orientation, in meV per formula unit": {"r²SCAN+rVV10": 0.0, "r²SCAN": 0.0, "PBEsol": 0.0, "LDA": 0.0, "HSE06": 0.0, "methods_agree_on_the_sign": "too close to tell"}, "the polar phase's gap, in eV": {"r²SCAN+rVV10": 0.06, "r²SCAN": 0.06, "PBEsol": 0.05, "LDA": 0.05, "HSE06": 0.07, "methods_agree_on_the_sign": "yes"}, "the polar phase's last filled and first empty levels, in eV": {"HSE06": [0.0, 0.07]}}, "phases": {"polar orthorhombic (Pca2₁)": {"search": "PET-MAD relaxed 17 starts, of which 17 kept this phase, and r²SCAN+rVV10 refined 1.", "r²SCAN+rVV10": {"a_b_c_A": [5.207, 5.014, 5.053], "angles_deg": [88.4, 88.6, 88.6], "volume_per_cation_site_A3": 32.94, "by_element": {"Ca": {"coordination": 6.0, "bond_A": 2.282, "bader_charge_e": 1.57}, "Hf": {"coordination": 6.7, "bond_A": 2.115, "bader_charge_e": 2.72}, "Zr": {"coordination": 6.7, "bond_A": 2.13, "bader_charge_e": 2.68}, "O": {"coordination": 3.4, "bond_A": 2.124, "bader_charge_e": -1.35}}, "mean_anion_shifts_from_fluorite_A": {"tetragonal_along_a": 0.337, "polar_along_c": 0.283, "antipolar_along_c": 0.278}, "mean_stress_in_the_plane_GPa": -8.0, "rms_shift_from_the_pure_phase_A": 0.1}, "r²SCAN": {"a_b_c_A": [5.221, 5.026, 5.069], "angles_deg": [88.4, 88.6, 88.6]}, "PBEsol": {"a_b_c_A": [5.198, 5.01, 5.048], "angles_deg": [88.4, 88.5, 88.6]}, "LDA": {"a_b_c_A": [5.153, 4.973, 5.005], "angles_deg": [88.4, 88.5, 88.5]}, "gap_eV": {"r²SCAN+rVV10": 4.02, "r²SCAN": 4.09, "PBEsol": 3.61, "LDA": 3.58, "HSE06": 5.18}, "lowest_sites_found": [{"what": "anion vacancy", "bonded_sites": ["Ca", "Hf", "Zr"], "nearest_dopant_A": 2.1}]}, "monoclinic (P2₁/c)": {"search": "PET-MAD relaxed 18 starts, of which 17 kept this phase, and r²SCAN+rVV10 refined 1.", "not_found": "In r²SCAN+rVV10 it distorted past our own limits for counting it as that phase. It ended 0.28 Å rms from the pure monoclinic phase, with 1 atom over 0.7 Å from its sites, and 49% of the way to the tetragonal phase. That end lies at +15.3 meV per formula unit from the polar phase."}, "antipolar orthorhombic (Pbca)": {"search": "PET-MAD relaxed 20 starts, of which 20 kept this phase, and r²SCAN+rVV10 refined 2.", "r²SCAN+rVV10": {"a_b_c_A": [5.209, 4.989, 5.055], "angles_deg": [88.7, 88.5, 88.8], "volume_per_cation_site_A3": 32.82, "by_element": {"Ca": {"coordination": 5.9, "bond_A": 2.283, "bader_charge_e": 1.57}, "Hf": {"coordination": 6.7, "bond_A": 2.115, "bader_charge_e": 2.72}, "Zr": {"coordination": 6.7, "bond_A": 2.135, "bader_charge_e": 2.68}, "O": {"coordination": 3.4, "bond_A": 2.126, "bader_charge_e": -1.35}}, "mean_stress_in_the_plane_GPa": -7.1}, "r²SCAN": {"a_b_c_A": [5.221, 5.002, 5.07], "angles_deg": [88.6, 88.6, 88.8]}, "PBEsol": {"a_b_c_A": [5.202, 4.984, 5.049], "angles_deg": [88.6, 88.5, 88.8]}, "LDA": {"a_b_c_A": [5.16, 4.945, 5.007], "angles_deg": [88.7, 88.5, 88.8]}, "gap_eV": {"r²SCAN+rVV10": 4.32, "r²SCAN": 4.39, "PBEsol": 3.85, "LDA": 3.8, "HSE06": 5.47}, "last_filled_and_first_empty_levels'_shifts_from_the_polar_phase_eV": {"HSE06": [-0.14, 0.16]}, "lowest_sites_found": [{"what": "anion vacancy", "bonded_sites": ["Ca", "Hf", "Hf"], "nearest_dopant_A": 2.0}]}, "tetragonal (P4₂/nmc)": {"search": "PET-MAD relaxed 19 starts, of which 17 kept this phase, and r²SCAN+rVV10 refined 1.", "r²SCAN+rVV10": {"a_b_c_A": [5.133, 5.097, 5.084], "angles_deg": [87.2, 89.0, 88.5], "volume_per_cation_site_A3": 33.2, "by_element": {"Ca": {"coordination": 6.5, "bond_A": 2.314, "bader_charge_e": 1.58}, "Hf": {"coordination": 6.6, "bond_A": 2.123, "bader_charge_e": 2.73}, "Zr": {"coordination": 6.7, "bond_A": 2.147, "bader_charge_e": 2.69}, "O": {"coordination": 3.4, "bond_A": 2.14, "bader_charge_e": -1.36}}, "mean_stress_in_the_plane_GPa": -3.7, "rms_shift_from_the_pure_phase_A": 0.29, "share_of_Hf_and_Zr_with_eight_bonds_of_those_that_vacancies_allow": 0.37}, "r²SCAN": {"a_b_c_A": [5.154, 5.107, 5.095], "angles_deg": [87.2, 89.0, 88.4]}, "PBEsol": {"a_b_c_A": [5.121, 5.093, 5.079], "angles_deg": [87.1, 89.1, 88.5]}, "LDA": {"a_b_c_A": [5.068, 5.053, 5.039], "angles_deg": [87.1, 89.1, 88.6]}, "gap_eV": {"r²SCAN+rVV10": 4.38, "r²SCAN": 4.39, "PBEsol": 3.86, "LDA": 3.88, "HSE06": 5.53}, "last_filled_and_first_empty_levels'_shifts_from_the_polar_phase_eV": {"HSE06": [-0.01, 0.35]}, "lowest_sites_found": [{"what": "anion vacancy", "bonded_sites": ["Ca", "Hf", "Hf", "Zr"], "nearest_dopant_A": 2.1}]}, "best-oriented polar": {"search": "PET-MAD relaxed 21 starts, of which 21 kept this phase, and r²SCAN+rVV10 refined 2.", "r²SCAN+rVV10": {"a_b_c_A": [5.207, 5.014, 5.053], "angles_deg": [88.4, 88.6, 88.6], "volume_per_cation_site_A3": 32.94, "by_element": {"Ca": {"coordination": 6.0, "bond_A": 2.282, "bader_charge_e": 1.57}, "Hf": {"coordination": 6.7, "bond_A": 2.115, "bader_charge_e": 2.72}, "Zr": {"coordination": 6.7, "bond_A": 2.13, "bader_charge_e": 2.68}, "O": {"coordination": 3.4, "bond_A": 2.124, "bader_charge_e": -1.35}}, "mean_stress_in_the_plane_GPa": -8.0}, "r²SCAN": {"a_b_c_A": [5.221, 5.026, 5.069], "angles_deg": [88.4, 88.6, 88.6]}, "PBEsol": {"a_b_c_A": [5.198, 5.01, 5.048], "angles_deg": [88.4, 88.5, 88.6]}, "LDA": {"a_b_c_A": [5.153, 4.973, 5.005], "angles_deg": [88.4, 88.5, 88.5]}, "gap_eV": {"r²SCAN+rVV10": 4.02, "r²SCAN": 4.09, "PBEsol": 3.61, "LDA": 3.58, "HSE06": 5.18}, "last_filled_and_first_empty_levels'_shifts_from_the_polar_phase_eV": {"HSE06": [0.0, 0.0]}}, "non-polar orthorhombic (Pbcn)": {"not_found": "It wasn't found without stress, so it wasn't tried as a film."}}, "r²SCAN+rVV10_structure_of_the_polar_phase": {"cell_A": [[10.411, 0.138, 0.14], [0.116, 10.026, 0.14], [0.116, 0.138, 10.104]], "fractional_positions": {"Ca": "0.0114 0.0062 0.0092", "Hf": "0.0174 0.0087 0.4987; 0.9852 0.2402 0.7491; 0.0173 0.5046 0.4976; 0.9857 0.7436 0.2536; 0.2670 0.2400 0.5000; 0.2705 0.7421 0.5003; 0.4830 0.2420 0.2484; 0.4836 0.2404 0.7477; 0.5106 0.5034 0.0019; 0.5156 0.5061 0.5021; 0.4822 0.7413 0.2505; 0.7374 0.0144 0.7474; 0.7680 0.2412 0.9985; 0.7687 0.2401 0.4993; 0.7483 0.7370 0.0107", "Zr": "0.9861 0.2424 0.2472; 0.0121 0.5127 0.0019; 0.9879 0.7351 0.7307; 0.2348 0.0116 0.2526; 0.2324 0.0118 0.7526; 0.2638 0.2394 0.9974; 0.2352 0.5117 0.2491; 0.2353 0.5081 0.7520; 0.2671 0.7444 0.9990; 0.5179 0.0089 0.9990; 0.5174 0.0096 0.4988; 0.4846 0.7426 0.7486; 0.7390 0.0143 0.2452; 0.7353 0.5071 0.2545; 0.7351 0.5073 0.7542; 0.7638 0.7417 0.5021", "O": "0.1349 0.1509 0.1293; 0.1195 0.1500 0.3783; 0.1299 0.1453 0.6225; 0.1257 0.1607 0.8702; 0.0651 0.4189 0.1842; 0.1851 0.4110 0.4312; 0.0666 0.4130 0.6813; 0.1845 0.4190 0.9371; 0.1287 0.6534 0.1245; 0.1196 0.6477 0.3762; 0.1342 0.6435 0.6200; 0.1105 0.6526 0.8732; 0.0713 0.9137 0.2119; 0.1899 0.9161 0.4441; 0.0609 0.9144 0.6892; 0.1847 0.9067 0.9258; 0.3857 0.1060 0.1251; 0.3698 0.1077 0.3756; 0.3834 0.1071 0.6255; 0.3707 0.1034 0.8743; 0.3171 0.3414 0.1809; 0.4358 0.3401 0.4328; 0.3155 0.3395 0.6800; 0.4343 0.3400 0.9277; 0.3829 0.6062 0.1272; 0.3688 0.6058 0.3762; 0.3838 0.6057 0.6260; 0.3653 0.6063 0.8760; 0.3204 0.8419 0.1801; 0.4374 0.8413 0.4292; 0.3162 0.8392 0.6799; 0.4410 0.8400 0.9320; 0.6303 0.1475 0.1223; 0.6209 0.1488 0.3727; 0.6319 0.1480 0.6226; 0.6180 0.1472 0.8735; 0.5660 0.4109 0.1839; 0.6840 0.4111 0.4345; 0.5670 0.4126 0.6858; 0.6837 0.4146 0.9353; 0.6262 0.6415 0.1302; 0.6159 0.6473 0.3792; 0.6331 0.6436 0.6288; 0.6124 0.6443 0.8807; 0.5785 0.9039 0.1761; 0.6874 0.9116 0.4257; 0.5701 0.9129 0.6810; 0.6994 0.9122 0.9273; 0.8760 0.1195 0.1302; 0.8707 0.1043 0.3762; 0.8836 0.1062 0.6235; 0.8638 0.1130 0.8695; 0.8183 0.3475 0.1745; 0.9332 0.3421 0.4293; 0.8147 0.3396 0.6776; 0.9300 0.3527 0.9219; 0.8772 0.6112 0.1272; 0.8675 0.6081 0.3761; 0.8829 0.6003 0.6251; 0.8663 0.6386 0.8783; 0.8345 0.8527 0.1542; 0.9370 0.8365 0.4391; 0.8177 0.8410 0.6827"}}, "notes_on_the_results": {"doubts": ["The cell that is listed as tetragonal is so only on average. It has distorted with the cell's own period, and only 37% of the Hf and Zr that could have eight bonds keep them. An undistorted tetragonal phase would lie higher."]}, "run_times": ["one phase's search with PET-MAD, and its r²SCAN+rVV10 relaxations in our DFT code, 5 runs (95 atoms): 426 to 1,090 s each on 4 vCPUs (AMD EPYC).", "one phase's search with PET-MAD, and its r²SCAN+rVV10 relaxations in our DFT code, 5 runs (95 atoms): 590 to 1,316 s each on 8 vCPUs (AMD EPYC).", "tighter r²SCAN+rVV10 relaxations of the phases in our DFT code, 5 runs (95 atoms): 65 to 220 s each on 8 vCPUs (AMD EPYC, Intel Xeon).", "one phase's r²SCAN+rVV10 relaxations in our DFT code as a clamped film, with starts and steps from PET-MAD, 5 runs (95 atoms): 174 to 513 s each on 8 vCPUs (AMD EPYC).", "r²SCAN+rVV10 single points in our DFT code, with a search for lower electronic states and Bader charges (95 atoms): 3,048 s on 8 vCPUs (Intel Xeon).", "the phases, bands and saddle relaxed again in r²SCAN, in our DFT code, with steps from PET-MAD (95 atoms): 1,900 s on 8 vCPUs (AMD EPYC).", "tighter r²SCAN relaxations of the phases in our DFT code (95 atoms): 877 s on 8 vCPUs (Intel Xeon).", "r²SCAN single points in our DFT code, with a search for lower electronic states (95 atoms): 1,369 s on 8 vCPUs (Intel Xeon).", "the phases, bands and saddle relaxed again in PBEsol, in our DFT code, with steps from PET-MAD (95 atoms): 1,861 s on 8 vCPUs (Intel Xeon).", "tighter PBEsol relaxations of the phases in our DFT code (95 atoms): 140 s on 8 vCPUs (AMD EPYC).", "PBEsol single points in our DFT code, with a search for lower electronic states (95 atoms): 198 s on 8 vCPUs (AMD EPYC).", "the phases, bands and saddle relaxed again in LDA, in our DFT code, with steps from PET-MAD (95 atoms): 2,104 s on 8 vCPUs (Intel Xeon).", "tighter LDA relaxations of the phases in our DFT code (95 atoms): 213 s on 8 vCPUs (AMD EPYC).", "LDA single points in our DFT code, with a search for lower electronic states (95 atoms): 172 s on 8 vCPUs (AMD EPYC).", "HSE06 single points in our DFT code, with a search for lower electronic states (95 atoms): 3,481 s on 16 vCPUs (Intel Xeon)."]}